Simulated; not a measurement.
{"formula": "ScNi2Pt", "space_group": "P4/mmm", "property": "Bader charges", "method": {"name": "r²SCAN, with Bader's analysis of the density", "program": "our DFT code", "known_error": "In our tests on over 100 crystals, our DFT code's and VASP's mean charges of an element differed by 0.01 e in the median, and by about 0.3 e at most, in perchlorates, where our DFT code's match a calculation with all the electrons."}, "notes": ["A Bader charge is not an oxidation state: in a salt it's usually smaller, and in an alloy it also counts how the atoms share the space.", "Our own script averages the atoms' charges, and gives any maximum of the density on a bond between two like atoms of a non-metal or metalloid to those atoms.", "Electrons between the atoms, as in an electride, count as an atom's unless the density has a maximum there.", "The values leave out spin–orbit coupling.", "The remaining notes are on the crystal's structure and ground state.", "r²SCAN can give a metal moments that are too large, or that the real one lacks, and can choose the wrong order."], "values": {"mean_charges_e": {"Sc": 1.59, "Ni": -0.21, "Pt": -1.16}, "mean_basin_volumes_Å3": {"Sc": 9.2, "Ni": 12.8, "Pt": 19.8}}, "structure": {"cell": {"a": 3.801, "c": 3.769}, "sites": [["Sc", "1a", 0, 0, 0], ["Ni", "2e", 0, 0.5, 0.5], ["Pt", "1c", 0.5, 0.5, 0]], "relaxed_in": "r²SCAN", "starting_structure": "a calculated one from the Alexandria database"}, "ground_state": {"method": "r²SCAN", "program": "our DFT code", "energy_above_hull_meV_per_atom": 0, "magnetic_order": "ferromagnetic"}, "run_times": {"this_property": ["Our DFT code, r²SCAN single point with Bader charges (4 atoms, 3,920 k-points, spin-polarised): 76 s on 4 vCPUs (AMD EPYC)."]}}